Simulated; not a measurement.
{"material": "Hf0.5Zr0.5O2 with La on 3.12% of the cation sites, Y on 3.12% of the cation sites and compensating vacancies on 1.56% of the O sites, stress-free", "wanted": "its permittivity, stiffness and piezoelectric constants", "series": ["Hf0.5Zr0.5O2 with 1 La on cation sites, 1 X on cation sites and 1 anion vacancy, in a cell of 32 formula units, stress-free: the element X changes", "Fluorite oxides with 1 La on cation sites, 1 Y on cation sites and 1 anion vacancy, in a cell of 32 formula units, stress-free: the host changes", "Hf0.5Zr0.5O2 with n La on cation sites, n Y on cation sites and n anion vacancies, in a cell of 32 formula units, stress-free: the number n changes"], "method": "Plane-wave PAW DFT in our DFT code, at 0 K, in a neutral periodic cell of 32 formula units, Hf15Zr15LaYO63, with a smooth cutoff centred at 570 eV (510 in HSE06). Structures were searched with the learned potential PET-MAD, and relaxed on the forces of r²SCAN+rVV10. The cations are in one fixed quasi-random arrangement. Vacancies and guest anions are on the lowest sites that a search of each stress-free phase found. The search for the tetragonal phase leans against forms in which Hf and Zr lose their eighth bond, so such a form can lie lower. The cell's edges are relaxed and its angles held, but for the monoclinic one. Values in r²SCAN, PBEsol, LDA and HSE06 are each relaxed again in that functional, on its own lattice. Gaps are between the last filled and the first empty level on four k-points that include Γ, after a search for lower electronic states. Optical permittivities and Born charges are by perturbation theory, on k-points that our DFT code refines. The ions' harmonic response, the stiffness and the Berry phases are by finite differences on the k-point (¼, ¼, ¼), and in HSE06 on those four points.", "definitions": "Permittivities are relative and at fixed strain, stiffnesses are at fixed field, and piezoelectric constants are the proper ones. All are those of one domain, with no part from moving walls, hopping defects or a change of phase. Axes 1, 2 and 3 are x, y and z, which lie along or near each cell's a, b and c. In the polar phase a is the long axis, and c points along the polarisation as counted from the fluorite structure. The tetragonal phase has a cell like the fluorite's, and its fourfold axis is that of its largest shift, which is usually a. d33f is along c, with the plane across it clamped. A mean is a third of the trace. The effective polar frequency is that at which one vibration with all the Born charges' strength would give the ions' part of the permittivity. The shifts are means along axis 3, for a field or a strain along it, and linearity is tested only there. Coordinations are Hoppe's effective ones.", "known_errors": ["Mean errors of r²SCAN+rVV10 against measurements at room temperature, with marks that were set beforehand: monoclinic and polar fluorites' static permittivity, 17% on 4 values (mark 25%); bulk yttria-stabilised zirconia's static permittivity, 21% on 4 values (mark 20%) and 44% on 1 change with doping, which misses; doped tetragonal and cubic films' static permittivity, 41% on 6 values (mark 25%), which misses; yttria-stabilised zirconia's optical permittivity, 9% on 1 value (mark 10%).", "For HfO2 and its alloys alone, the sizes were off by these amounts: static permittivity −31 to +145% (8 values).", "For ZrO2 and its alloys alone, the sizes were off by these amounts: static permittivity −11 to +27% (6 values); optical permittivity +9% (1 value).", "Laboratories differ by up to about half on these permittivities. Stiffnesses, piezoelectric constants, strained films and uncompensated vacancies weren't checked against measurements.", "Against denser k-meshes, in one or two doped cells, the semilocal permittivities, stiffnesses and e33 moved by 0.2% at most, and the shears' e by under 2%, but the one k-point splits tetragonal HfO2's two equal principal values by up to 6%.", "In 16 polar cells VASP, along our DFT code's patterns of shifts, differed on average by 2.9% in the ions' part of ε33, 3.7% in e33 and 0.6% in C33.", "In 3 doped hafnias, the standard deviation between two or three quasi-random arrangements was 0 to 2% in the monoclinic phase's mean static permittivity, 1 to 5% in the polar one's, 18 to 39% in the tetragonal one's and 7 to 43% in e33.", "In 5 doped zirconias, the standard deviation between two or three quasi-random arrangements was 0 to 1% in the monoclinic phase's mean static permittivity, 1 to 10% in the polar one's, 2 to 7% in the tetragonal one's and 3 to 32% in e33."], "doubts": ["Some of these results are doubtful; see the notes after them."], "phases": {"polar orthorhombic (Pca2₁)": {"mean_static_permittivity": {"r²SCAN+rVV10": 23.3, "r²SCAN": 24.1, "PBEsol": 24.7, "LDA": 23.2, "HSE06": 23.2}, "static_permittivity_11_22_33": {"r²SCAN+rVV10": [20.6, 24.3, 25.1], "r²SCAN": [21.1, 25.3, 25.8], "PBEsol": [21.8, 26.2, 26.0], "LDA": [20.5, 24.6, 24.5], "HSE06": [20.4, 24.3, 25.0]}, "mean_optical_permittivity": {"r²SCAN+rVV10": 4.85, "r²SCAN": 4.83, "PBEsol": 5.28, "LDA": 5.28, "HSE06": 4.51}, "e33_C_per_m2": {"r²SCAN+rVV10": -1.58, "r²SCAN": -1.41, "PBEsol": -1.48, "LDA": -1.68, "HSE06": -1.35}, "e31_C_per_m2": {"r²SCAN+rVV10": -1.42, "r²SCAN": -1.66, "PBEsol": -1.35, "LDA": -1.05, "HSE06": -1.71}, "e32_C_per_m2": {"r²SCAN+rVV10": -1.75, "r²SCAN": -1.72, "PBEsol": -1.65, "LDA": -1.63, "HSE06": -1.64}, "e15_C_per_m2": {"r²SCAN+rVV10": -0.21, "r²SCAN": -0.27, "PBEsol": -0.21, "LDA": -0.13, "HSE06": -0.29}, "e24_C_per_m2": {"r²SCAN+rVV10": 0.63, "r²SCAN": 0.62, "PBEsol": 0.67, "LDA": 0.7, "HSE06": 0.54}, "d33_pm_per_V": {"r²SCAN+rVV10": -2.8, "r²SCAN": -2.0, "PBEsol": -2.6, "LDA": -3.5, "HSE06": -1.8}, "d31_pm_per_V": {"r²SCAN+rVV10": -1.7, "r²SCAN": -3.0, "PBEsol": -1.7, "LDA": -0.3, "HSE06": -3.4}, "d32_pm_per_V": {"r²SCAN+rVV10": -3.2, "r²SCAN": -2.9, "PBEsol": -3.1, "LDA": -3.1, "HSE06": -2.5}, "d15_pm_per_V": {"r²SCAN+rVV10": -2.5, "r²SCAN": -3.4, "PBEsol": -2.6, "LDA": -1.5, "HSE06": -3.7}, "d24_pm_per_V": {"r²SCAN+rVV10": 7.1, "r²SCAN": 7.2, "PBEsol": 8.2, "LDA": 8.1, "HSE06": 6.1}, "d33f_pm_per_V": {"r²SCAN+rVV10": -4.35, "r²SCAN": -3.83, "PBEsol": -4.2, "LDA": -4.64, "HSE06": -3.56}, "C11_C22_C33_GPa": {"r²SCAN+rVV10": [373, 370, 369], "r²SCAN": [353, 371, 373], "PBEsol": [358, 358, 357], "LDA": [393, 375, 368], "HSE06": [348, 383, 384]}, "C23_C13_C12_GPa": {"r²SCAN+rVV10": [120, 113, 144], "r²SCAN": [121, 105, 135], "PBEsol": [119, 113, 142], "LDA": [126, 128, 160], "HSE06": [123, 102, 133]}, "C44_C55_C66_GPa": {"r²SCAN+rVV10": [88, 86, 119], "r²SCAN": [86, 80, 114], "PBEsol": [82, 80, 112], "LDA": [87, 88, 121], "HSE06": [89, 78, 114]}, "Hill_bulk_and_shear_moduli_GPa": {"r²SCAN+rVV10": [207, 106], "r²SCAN": [202, 103], "PBEsol": [202, 100], "LDA": [217, 106], "HSE06": [203, 104]}, "gap_eV": {"r²SCAN+rVV10": 3.87, "r²SCAN": 3.9, "PBEsol": 3.41, "LDA": 3.39, "HSE06": 4.98}, "lattice_constants_A": {"r²SCAN+rVV10": [5.268, 5.056, 5.096], "r²SCAN": [5.284, 5.068, 5.111], "PBEsol": [5.259, 5.051, 5.089], "LDA": [5.214, 5.013, 5.046], "HSE06": [5.274, 5.064, 5.106]}, "what_explains_them_in_r²SCAN+rVV10": {"volume_per_cation_site_A3": 33.94, "density_g_per_cm3": 8.076, "by_element": {"La": {"coordination": 6.4, "bond_A": 2.401, "bader_charge_e": 2.12, "mean_born_charge_e": 4.24, "shift_against_O_pm_per_MV_per_cm": 0.96, "shift_against_O_pm_per_percent_of_strain": -2.36}, "Hf": {"coordination": 6.7, "bond_A": 2.13, "bader_charge_e": 2.73, "mean_born_charge_e": 5.23, "shift_against_O_pm_per_MV_per_cm": 0.82, "shift_against_O_pm_per_percent_of_strain": -1.07}, "Zr": {"coordination": 6.6, "bond_A": 2.144, "bader_charge_e": 2.68, "mean_born_charge_e": 5.3, "shift_against_O_pm_per_MV_per_cm": 0.87, "shift_against_O_pm_per_percent_of_strain": -1.15}, "Y": {"coordination": 6.8, "bond_A": 2.268, "bader_charge_e": 2.25, "mean_born_charge_e": 4.01, "shift_against_O_pm_per_MV_per_cm": 0.89, "shift_against_O_pm_per_percent_of_strain": -1.66}, "O": {"coordination": 3.4, "bond_A": 2.141, "bader_charge_e": -1.36, "mean_born_charge_e": -2.64}}, "largest_shear_stress_that_the_held_shape_leaves_GPa": 0.4, "anions'_mean_polar_shift_A": 0.279, "vacancies'_and_guest_anions'_sites": [{"what": "anion vacancy", "bonded_sites": ["Hf", "La", "Zr"], "nearest_dopant_A": 2.0}], "effective_polar_frequency_per_cm": 300, "ions'_part_of_the_permittivity_33": {"linear": 20.3, "between fields of ±1 MV/cm": 20.3}, "with_the_ions_clamped": {"e33_C_per_m2": 0.59, "C33_GPa": 424}, "ions'_part_of_e33_C_per_m2": {"linear": -2.17, "between strains of ±0.5%": -2.17}}}, "tetragonal (P4₂/nmc)": {"mean_static_permittivity": {"r²SCAN+rVV10": 44.6, "r²SCAN": 42.0, "PBEsol": 42.2, "LDA": 45.8, "HSE06": 38.8}, "static_permittivity's_principal_values": {"r²SCAN+rVV10": [20.8, 45.4, 67.5], "r²SCAN": [20.8, 48.9, 56.3], "PBEsol": [22.3, 47.1, 57.1], "LDA": [22.9, 45.1, 69.4], "HSE06": [20.9, 41.8, 53.8]}, "mean_optical_permittivity": {"r²SCAN+rVV10": 4.86, "r²SCAN": 4.82, "PBEsol": 5.28, "LDA": 5.34, "HSE06": 4.51}, "gap_eV": {"r²SCAN+rVV10": 4.67, "r²SCAN": 4.63, "PBEsol": 4.1, "LDA": 4.13, "HSE06": 5.79}, "lattice_constants_A": {"r²SCAN+rVV10": [5.206, 5.093, 5.1], "r²SCAN": [5.231, 5.109, 5.117], "PBEsol": [5.191, 5.086, 5.093], "LDA": [5.115, 5.044, 5.049], "HSE06": [5.218, 5.101, 5.109]}, "share_of_Hf_and_Zr_with_eight_bonds_of_those_that_vacancies_allow": {"r²SCAN+rVV10": 0.61, "r²SCAN": 0.5, "PBEsol": 0.57, "LDA": 0.91, "HSE06": 0.46}, "no_value": {"r²SCAN+rVV10": "It's unstable against some strain, so nothing that rests on its stiffness is given."}, "what_explains_them_in_r²SCAN+rVV10": {"volume_per_cation_site_A3": 33.8, "density_g_per_cm3": 8.108, "by_element": {"La": {"coordination": 7.4, "bond_A": 2.442, "bader_charge_e": 2.14, "mean_born_charge_e": 4.22, "shift_against_O_pm_per_MV_per_cm": 4.19}, "Hf": {"coordination": 6.4, "bond_A": 2.128, "bader_charge_e": 2.73, "mean_born_charge_e": 5.26, "shift_against_O_pm_per_MV_per_cm": 5.16}, "Zr": {"coordination": 6.6, "bond_A": 2.149, "bader_charge_e": 2.69, "mean_born_charge_e": 5.37, "shift_against_O_pm_per_MV_per_cm": 3.44}, "Y": {"coordination": 7.5, "bond_A": 2.32, "bader_charge_e": 2.27, "mean_born_charge_e": 4.02, "shift_against_O_pm_per_MV_per_cm": 2.08}, "O": {"coordination": 3.3, "bond_A": 2.147, "bader_charge_e": -1.36, "mean_born_charge_e": -2.66}}, "largest_shear_stress_that_the_held_shape_leaves_GPa": 1.1, "anions'_mean_tetragonal_shift_along_a_b_c_A": [0.23, 0.05, 0.01], "vacancies'_and_guest_anions'_sites": [{"what": "anion vacancy", "bonded_sites": ["Hf", "La", "Zr", "Zr"], "nearest_dopant_A": 2.1}], "effective_polar_frequency_per_cm": 206, "ions'_part_of_the_permittivity_33": {"linear": 61.7, "between fields of ±1 MV/cm": 99.0}}}, "monoclinic (P2₁/c)": {"mean_static_permittivity": {"r²SCAN+rVV10": 18.9, "r²SCAN": 19.3, "PBEsol": 19.8, "LDA": 18.7, "HSE06": 18.6}, "static_permittivity's_principal_values": {"r²SCAN+rVV10": [15.8, 19.9, 20.9], "r²SCAN": [16.3, 20.3, 21.3], "PBEsol": [16.6, 20.8, 22.0], "LDA": [15.7, 19.6, 20.9], "HSE06": [16.0, 19.4, 20.4]}, "mean_optical_permittivity": {"r²SCAN+rVV10": 4.69, "r²SCAN": 4.65, "PBEsol": 5.08, "LDA": 5.09, "HSE06": 4.34}, "Hill_bulk_and_shear_moduli_GPa": {"r²SCAN+rVV10": [168, 92]}, "gap_eV": {"r²SCAN+rVV10": 4.0, "r²SCAN": 4.05, "PBEsol": 3.52, "LDA": 3.48, "HSE06": 5.15}, "lattice_constants_A": {"r²SCAN+rVV10": [5.295, 5.13, 5.23], "r²SCAN": [5.332, 5.155, 5.227], "PBEsol": [5.303, 5.134, 5.216], "LDA": [5.246, 5.088, 5.183], "HSE06": [5.333, 5.161, 5.21]}, "what_explains_them_in_r²SCAN+rVV10": {"angles_deg": [90.0, 90.0, 98.9], "volume_per_cation_site_A3": 35.09, "density_g_per_cm3": 7.81, "by_element": {"La": {"coordination": 5.8, "bond_A": 2.364, "bader_charge_e": 2.13, "mean_born_charge_e": 4.32, "shift_against_O_pm_per_MV_per_cm": 0.69}, "Hf": {"coordination": 6.6, "bond_A": 2.124, "bader_charge_e": 2.72, "mean_born_charge_e": 5.17, "shift_against_O_pm_per_MV_per_cm": 0.55}, "Zr": {"coordination": 6.6, "bond_A": 2.141, "bader_charge_e": 2.68, "mean_born_charge_e": 5.22, "shift_against_O_pm_per_MV_per_cm": 0.57}, "Y": {"coordination": 6.8, "bond_A": 2.255, "bader_charge_e": 2.24, "mean_born_charge_e": 3.96, "shift_against_O_pm_per_MV_per_cm": 0.48}, "O": {"coordination": 3.4, "bond_A": 2.139, "bader_charge_e": -1.35, "mean_born_charge_e": -2.6}}, "largest_shear_stress_that_the_held_shape_leaves_GPa": 0.2, "vacancies'_and_guest_anions'_sites": [{"what": "anion vacancy", "bonded_sites": ["Hf", "La", "Zr"], "nearest_dopant_A": 2.1}], "effective_polar_frequency_per_cm": 337, "ions'_part_of_the_permittivity_33": {"linear": 15.1, "between fields of ±1 MV/cm": 15.1}}}}, "changes": {"from": "Hf0.5Zr0.5O2, stress-free", "the polar phase's mean static permittivity": {"r²SCAN+rVV10": 0.4, "r²SCAN": 0.5, "PBEsol": 0.5, "LDA": 0.5, "HSE06": 0.5, "methods_agree_on_the_sign": "yes"}, "the polar phase's e33, in C/m²": {"r²SCAN+rVV10": -0.06, "r²SCAN": -0.04, "PBEsol": -0.04, "LDA": -0.07, "HSE06": 0.0, "methods_agree_on_the_sign": "too close to tell"}, "the polar phase's d33 with its plane clamped, in pm/V": {"r²SCAN+rVV10": -0.47, "r²SCAN": -0.35, "PBEsol": -0.38, "LDA": -0.48, "HSE06": -0.24, "methods_agree_on_the_sign": "yes"}, "the tetragonal phase's mean static permittivity": {"r²SCAN+rVV10": -15.6, "r²SCAN": -35.3, "PBEsol": -21.2, "LDA": -0.4, "HSE06": -24.1, "methods_agree_on_the_sign": "too close to tell"}, "the monoclinic phase's mean static permittivity": {"r²SCAN+rVV10": 0.4, "r²SCAN": 0.5, "PBEsol": 0.4, "LDA": 0.2, "HSE06": 0.5, "methods_agree_on_the_sign": "too close to tell"}}, "r²SCAN+rVV10_structure_of_the_polar_phase": {"cell_A": [[10.537, 0.0, 0.0], [0.0, 10.113, 0.0], [0.0, 0.0, 10.191]], "fractional_positions": {"La": "0.9975 0.0108 0.9987", "Hf": "0.9826 0.9884 0.5012; 0.0159 0.7560 0.2501; 0.9816 0.4942 0.5015; 0.0142 0.2627 0.7433; 0.7331 0.7583 0.4995; 0.7291 0.2559 0.4995; 0.5181 0.7586 0.7525; 0.5157 0.7577 0.2503; 0.4884 0.4942 0.9988; 0.4839 0.4897 0.4993; 0.5158 0.2578 0.7472; 0.2643 0.9872 0.2548; 0.2362 0.7534 0.0004; 0.2322 0.7576 0.5013; 0.2524 0.2640 0.9880", "Zr": "0.0134 0.7562 0.7515; 0.9851 0.4849 0.9994; 0.0096 0.2665 0.2696; 0.7640 0.9909 0.7462; 0.7647 0.9881 0.2517; 0.7364 0.7603 0.0015; 0.7646 0.4930 0.2494; 0.7299 0.2590 0.9990; 0.4822 0.9897 0.0012; 0.4822 0.9871 0.5016; 0.5143 0.2572 0.2503; 0.2638 0.9863 0.7531; 0.2662 0.4949 0.7456; 0.2660 0.4922 0.2479; 0.2353 0.2554 0.4983", "Y": "0.7615 0.4922 0.7493", "O": "0.8650 0.8584 0.8729; 0.8819 0.8524 0.6232; 0.8676 0.8536 0.3772; 0.8804 0.8459 0.1305; 0.9404 0.5897 0.8271; 0.8210 0.5931 0.5581; 0.9358 0.5854 0.3170; 0.8155 0.5837 0.0662; 0.8761 0.3405 0.8801; 0.8838 0.3516 0.6200; 0.8637 0.3553 0.3785; 0.8865 0.3499 0.1294; 0.9285 0.0909 0.7881; 0.8116 0.0835 0.5527; 0.9388 0.0850 0.3076; 0.8054 0.0943 0.0744; 0.6126 0.9017 0.8764; 0.6307 0.8900 0.6247; 0.6145 0.8915 0.3757; 0.6316 0.8939 0.1268; 0.6794 0.6716 0.8264; 0.5690 0.6545 0.5733; 0.6829 0.6604 0.3195; 0.5662 0.6590 0.0744; 0.6100 0.3884 0.8773; 0.6253 0.3863 0.6193; 0.6151 0.3936 0.3737; 0.6340 0.3937 0.1248; 0.6792 0.1597 0.8171; 0.5650 0.1529 0.5722; 0.6811 0.1592 0.3199; 0.5563 0.1599 0.0698; 0.3682 0.8533 0.8767; 0.3805 0.8533 0.6272; 0.3654 0.8513 0.3764; 0.3846 0.8558 0.1265; 0.4353 0.5910 0.8210; 0.3189 0.5901 0.5670; 0.4327 0.5877 0.3174; 0.3168 0.5844 0.0680; 0.3703 0.3590 0.8675; 0.3828 0.3531 0.6205; 0.3645 0.3552 0.3705; 0.3876 0.3568 0.1195; 0.4207 0.0978 0.8278; 0.3143 0.0889 0.5747; 0.4295 0.0882 0.3212; 0.2921 0.0885 0.0735; 0.1247 0.8806 0.8718; 0.1306 0.8952 0.6238; 0.1153 0.8919 0.3771; 0.1418 0.8781 0.1329; 0.1862 0.6559 0.8221; 0.0701 0.6566 0.5735; 0.1846 0.6569 0.3248; 0.0740 0.6447 0.0792; 0.1239 0.3924 0.8741; 0.1335 0.3916 0.6236; 0.1167 0.3987 0.3762; 0.1313 0.3527 0.1213; 0.1651 0.1480 0.8413; 0.0652 0.1608 0.5624; 0.1789 0.1564 0.3185"}}, "notes_on_the_results": {"doubts": ["In r²SCAN+rVV10, r²SCAN, PBEsol and HSE06 the tetragonal cell has distorted with the cell's own period, and only 46 to 61% of the Hf and Zr that could have eight bonds keep them. That can halve its permittivity. The other methods are in a less distorted form.", "In r²SCAN+rVV10 the tetragonal cell would deform if it were wholly free, so its permittivity is only that of a held cell. The other methods weren't tested for that.", "The tetragonal phase's ions don't respond linearly to fields of ±1 MV/cm in r²SCAN+rVV10, so its linear values may hold only for much smaller ones.", "The tetragonal phase's atoms moved further after its cell was relaxed, which leaves a stress of 0.6 GPa in PBEsol."]}, "run_times": ["one phase's search with PET-MAD, and its r²SCAN+rVV10 relaxations in our DFT code, 6 runs (95 atoms): 411 to 4,690 s each on 8 vCPUs (Intel Xeon).", "r²SCAN+rVV10 relaxations and responses to fields and strains, for 3 phases, in our DFT code (95 atoms): 8,107 s on 16 vCPUs (Intel Xeon Platinum 8124M).", "the phases relaxed again in r²SCAN, in our DFT code, with steps from PET-MAD (95 atoms): 439 s on 8 vCPUs (AMD EPYC 9755).", "r²SCAN relaxations and responses to fields and strains, for 3 phases, in our DFT code (95 atoms): 2,944 s on 16 vCPUs (AMD EPYC).", "the phases relaxed again in PBEsol, in our DFT code, with steps from PET-MAD (95 atoms): 322 s on 8 vCPUs (Intel Xeon).", "PBEsol relaxations and responses to fields and strains, for 3 phases, in our DFT code (95 atoms): 1,292 s on 16 vCPUs (AMD EPYC).", "the phases relaxed again in LDA, in our DFT code, with steps from PET-MAD (95 atoms): 267 s on 8 vCPUs (Intel Xeon).", "LDA relaxations and responses to fields and strains, for 3 phases, in our DFT code (95 atoms): 2,299 s on 16 vCPUs (Intel Xeon).", "HSE06 relaxations and responses to fields and strains, for 3 phases, in our DFT code (95 atoms): 23,697 s on 16 vCPUs (Intel Xeon)."]}